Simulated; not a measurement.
{"formula": "LaPtAuAl5", "space_group": "Imm2", "property": "relaxed structure and formation energy", "method": {"name": "r²SCAN", "program": "dft", "known_error": "On alloys and other crystals with few anions or none in our tests, it missed measured formation enthalpies by 0.05 eV per atom and volumes by 1.5% on average. Its competing phases and elements may have used any of our builds. Put on one zero, their energies agreed within 0.13 meV per atom in nine of ten, but about one magnetic run in fifty ended in another state."}, "notes": ["A learned potential took the relaxation's first steps, and DFT finished it. No distortion of lower symmetry was looked for, except any that an order of spins or orbitals brings, so the crystal may be unstable against one.", "The values with spin–orbit coupling rest on a further run, with no atom moved. All the others leave it out.", "The hull is built from a list of measured and predicted phases of these elements, in the same method. Most of those were relaxed by a learned potential and then loosely by DFT, which in a few left the potential's cell as it was.", "In our tests the cohesive energies of 22 transition metals missed by 0.4 eV per atom on average, and a compound carries its elements' errors in proportion.", "The states at the Fermi level are averaged over about 0.1 eV.", "A label such as Al1 counts that element's sites, in the structure's order.", "The formation energy is relative to double hcp La, fcc Pt, fcc Au and fcc Al.", "Our list of phases has no other structure of this formula, so none was compared."], "structure": {"cell": {"a": 4.16, "b": 7.314, "c": 9.961}, "sites": [["La", "2a", 0, 0, 0], ["Pt", "2b", 0, 0.5, 0.2433], ["Au", "2b", 0, 0.5, 0.7557], ["Al", "2b", 0, 0.5, 0.0027], ["Al", "4d", 0, 0.1827, 0.6521], ["Al", "4d", 0, 0.1928, 0.3558]], "relaxed_in": "r²SCAN", "before_relaxation": {"source": "a calculated one from the Open Quantum Materials Database", "space_group": "Imm2", "cell": {"a": 4.169, "b": 7.35, "c": 10.002}, "sites": [["La", "2a", 0, 0, 0], ["Pt", "2b", 0, 0.5, 0.2444], ["Au", "2b", 0, 0.5, 0.7545], ["Al", "2b", 0, 0.5, 0.0026], ["Al", "4d", 0, 0.1833, 0.6509], ["Al", "4d", 0, 0.1942, 0.3587]]}}, "values": {"formation_energy_eV_per_atom": -0.772, "energy_above_hull_meV_per_atom": 50, "cohesive_energy_eV_per_atom": 4.65, "band_gap_eV": 0.0, "states_at_fermi_level_per_eV_per_atom": 0.28, "unenhanced_sommerfeld_coefficient_mJ_per_K2_per_mol_of_atoms": 0.67, "density_g_per_cm3": 7.3, "volume_Å3_per_atom": 18.94, "magnetic_order": "none", "formation_energy_with_spin_orbit_eV_per_atom": -0.782, "band_gap_with_spin_orbit_eV": 0.0, "states_at_fermi_level_with_spin_orbit_per_eV_per_atom": 0.29, "dimensions_of_bonding": 3, "is_polar": true, "nearest_neighbours_Å": {"Pt–Al": 2.4, "Au–Al": 2.46, "La–Au": 3.29}, "neighbours": {"La": "2 Au at 3.29 Å, 2 Pt at 3.30 Å and 14 Al at 3.38 to 3.81 Å", "Pt": "7 Al (1 at 2.40, 2 at 2.51 and 4 at 2.63 Å) and 2 La at 3.30 Å", "Au": "7 Al (1 at 2.46, 2 at 2.54 and 4 at 2.70 Å) and 2 La at 3.29 Å", "Al1": "1 Pt at 2.40 Å, 1 Au at 2.46 Å (Pt–Al–Au 180°), 8 Al (4 at 2.89 and 4 at 2.91 Å) and 2 La at 3.66 Å", "Al2": "1 Au at 2.54 Å, 2 Pt at 2.63 Å, 6 Al at 2.67 to 3.05 Å and 3 La (2 at 3.47 and 1 at 3.71 Å)", "Al3": "1 Pt at 2.51 Å, 2 Au at 2.70 Å, 6 Al at 2.82 to 3.05 Å and 2 La at 3.38 Å"}, "lowest_mixture_of_other_formulas": [{"formula": "La4Pt9Al24", "space_group": "P-1", "share_of_atoms": 0.443, "formation_energy_eV_per_atom": -0.968, "structure_is_by_analogy": true}, {"formula": "LaAuAl3", "space_group": "I4mm", "share_of_atoms": 0.332, "formation_energy_eV_per_atom": -0.721, "structure_is_from": "the Materials Project"}, {"formula": "PtAu2Al6", "space_group": "C2/m", "share_of_atoms": 0.156, "formation_energy_eV_per_atom": -0.657, "structure_is_from": "Alexandria"}, {"formula": "La4Au9Al13", "space_group": "P-6m2", "share_of_atoms": 0.069, "formation_energy_eV_per_atom": -0.749, "structure_is_by_analogy": true}], "energy_above_that_mixture_meV_per_atom": 50}, "notes_on_the_results": {"notes": ["No lower state came from starting with parallel spins."]}, "run_times": {"relaxation_and_ground_state": ["The learned potential PET-MAD, first guess at the structure, which DFT may not use (8 atoms): 14 s on 4 vCPUs (AMD EPYC).", "r²SCAN single point, 5 runs (8 atoms): from 11 s (288 k-points, light settings) to 21 s (576 k-points) on 4 vCPUs (AMD EPYC), summing to 75 s.", "r²SCAN relaxation (8 atoms, 288 k-points, 6 steps): 13 s on 16 vCPUs (AMD EPYC).", "r²SCAN single point with band energies (8 atoms, 288 k-points, bands at 244 k-points): 13 s on 16 vCPUs (AMD EPYC).", "r²SCAN single point with density of states (8 atoms, 135 k-points, 1,080-point k-mesh for the density of states): 21 s on 4 vCPUs (AMD EPYC).", "r²SCAN+SOC single point with density of states (8 atoms, 135 k-points, 1,080-point k-mesh for the density of states): 19 s on 16 vCPUs (AMD EPYC).", "Together these used 19 vCPU-minutes."]}}